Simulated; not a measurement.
{"formula": "HfIn2", "space_group": "Pnma", "property": "relaxed structure and formation energy", "method": {"name": "r²SCAN", "program": "dft", "known_error": "On alloys and other crystals with few anions or none in our tests, it missed measured formation enthalpies by 0.05 eV per atom and volumes by 1.5% on average. Its competing phases and elements may have used any of our builds. Put on one zero, their energies agreed within 0.13 meV per atom in nine of ten, but about one magnetic run in fifty ended in another state."}, "notes": ["A learned potential took the relaxation's first steps, and DFT finished it. No distortion of lower symmetry was looked for, except any that an order of spins or orbitals brings, so the crystal may be unstable against one.", "The values with spin–orbit coupling rest on a further run, with no atom moved. All the others leave it out.", "The hull is built from a list of measured and predicted phases of these elements, in the same method. Most of those were relaxed by a learned potential and then loosely by DFT, which in a few left the potential's cell as it was.", "In our tests the cohesive energies of 22 transition metals missed by 0.4 eV per atom on average, and a compound carries its elements' errors in proportion.", "The states at the Fermi level are averaged over about 0.1 eV.", "A label such as In1 counts that element's sites, in the structure's order.", "The formation energy is relative to hcp Hf and tetragonal In."], "caution": "Some of these results are doubtful; see the notes after them.", "structure": {"cell": {"a": 6.216, "b": 4.231, "c": 9.99}, "sites": [["Hf", "4c", 0.1137, 0.25, 0.1001], ["In", "4c", 0.1224, 0.25, 0.4318], ["In", "4c", 0.1532, 0.25, 0.768]], "relaxed_in": "r²SCAN", "before_relaxation": {"source": "a calculated one from the Alexandria database", "space_group": "Pnma", "cell": {"a": 6.272, "b": 4.261, "c": 10.014}, "sites": [["Hf", "4c", 0.1132, 0.25, 0.0987], ["In", "4c", 0.1225, 0.25, 0.4312], ["In", "4c", 0.1509, 0.25, 0.7668]]}}, "values": {"formation_energy_eV_per_atom": -0.229, "energy_above_hull_meV_per_atom": 24, "cohesive_energy_eV_per_atom": 3.95, "band_gap_eV": 0.0, "states_at_fermi_level_per_eV_per_atom": 0.31, "unenhanced_sommerfeld_coefficient_mJ_per_K2_per_mol_of_atoms": 0.74, "density_g_per_cm3": 10.32, "volume_Å3_per_atom": 21.89, "magnetic_order": "none", "formation_energy_with_spin_orbit_eV_per_atom": -0.232, "band_gap_with_spin_orbit_eV": 0.0, "states_at_fermi_level_with_spin_orbit_per_eV_per_atom": 0.32, "dimensions_of_bonding": 3, "is_polar": false, "nearest_neighbours_Å": {"In–In": 2.94, "Hf–In": 2.99}, "neighbours": {"Hf": "10 In at 2.99 to 3.33 Å and 2 Hf at 3.24 Å [cuboctahedron]", "In1": "7 In at 2.94 to 3.38 Å and 5 Hf at 3.07 to 3.31 Å [cuboctahedron]", "In2": "5 Hf (2 at 2.99, 2 at 3.06 and 1 at 3.33 Å) and 7 In at 3.02 to 3.38 Å [cuboctahedron]"}, "lowest_mixture_of_other_formulas": [{"formula": "Hf2In5", "space_group": "P4/mbm", "share_of_atoms": 0.778, "formation_energy_eV_per_atom": -0.251, "structure_is_from": "the Materials Project"}, {"formula": "HfIn", "space_group": "P4/mmm", "share_of_atoms": 0.222, "formation_energy_eV_per_atom": -0.257, "structure_is_by_analogy": true}], "energy_above_that_mixture_meV_per_atom": 24}, "notes_on_the_results": {"notes": ["Another structure of this formula, one built by analogy with a form of ZrIn₂, in space group I4_1/amd, lies 5 meV per atom above the crystal, which counts as a tie, and has nearly the same volume.", "No lower state came from starting with parallel spins."]}, "run_times": {"relaxation_and_ground_state": ["The learned potential PET-MAD, first guess at the structure, which DFT may not use (12 atoms): 10 s on 4 vCPUs (AMD EPYC).", "r²SCAN single point, 4 runs (12 atoms): from 21 s (126 k-points, light settings) to 41 s (126 k-points, spin-polarised, light settings) on 4 vCPUs (Intel Xeon), summing to 2.1 min.", "r²SCAN single point (12 atoms, 360 k-points): 17 s on 16 vCPUs (Intel Xeon).", "r²SCAN relaxation (12 atoms, 150 k-points, 7 steps): 14 s on 16 vCPUs (Intel Xeon).", "r²SCAN single point with band energies (12 atoms, 168 k-points, bands at 170 k-points): 23 s on 16 vCPUs (Intel Xeon).", "r²SCAN single point with density of states (12 atoms, 105 k-points, 840-point k-mesh for the density of states): 21 s on 16 vCPUs (Intel Xeon).", "r²SCAN+SOC single point with density of states (12 atoms, 105 k-points, 840-point k-mesh for the density of states): 91 s on 16 vCPUs (Intel Xeon).", "Together these used 53 vCPU-minutes."]}}